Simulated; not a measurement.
{"formula": "Li2ZnSn", "space_group": "Fm-3m", "property": "electron–phonon coupling and superconductivity", "method": {"name": "An attempt at harmonic phonons and their coupling to the electrons by linear response in r²SCAN, without spin–orbit coupling", "program": "dft", "known_error": "In our tests, several metals that have been made had an imaginary phonon in PBEsol, and of the 48 that didn't, three had one in r²SCAN."}, "notes": ["The remaining notes are on the crystal's structure and ground state.", "A real form can lie above another if it is made at high pressure or temperature. DFT can also misrank two forms, as r²SCAN puts rutile above anatase, and hcp Co above bcc."], "caution": "The crystal's structure or ground state is in some doubt; see the notes after the results.", "values": {"electron_phonon_coupling_lambda": null, "superconducting_temperature_K": null}, "structure": {"cell": {"a": 6.444}, "sites": [["Li", "8c", 0.25, 0.25, 0.25], ["Zn", "4a", 0, 0, 0], ["Sn", "4b", 0.5, 0.5, 0.5]], "relaxed_in": "r²SCAN", "starting_structure": "a calculated one from the Materials Project"}, "ground_state": {"method": "r²SCAN", "program": "dft", "energy_above_hull_meV_per_atom": 112, "magnetic_order": "none"}, "notes_on_the_results": {"notes": ["No value is given. In r²SCAN it has an imaginary harmonic phonon, of 2.8i meV at q = (0.67, 0.67, 0) in the reciprocal axes of the cell that is given, but the energy's curvature along that mode is only −0.095 eV/Å². That is small enough to be an error of the meshes or the functional. In that phonon, Li has 47% of the atoms' mean square displacement, Zn 30% and Sn 23%. Of the mean square motion between Li and its nearest neighbours (Zn and Sn), nearly all is across the bonds. There were 2 runs, in which the phonons' mesh, the k-points and the Fermi surface's mesh stood for supercells of the following widths. At 14, 41 and 118 Å, a calculated phonon was imaginary, at 2.7i meV. At 14, 55 and 118 Å, a calculated phonon was imaginary, at 2.8i meV.", "The remaining notes are on the crystal's structure and ground state.", "Another structure of this formula, one from the Materials Project in space group F-43m, lies 101 meV per atom below the crystal."]}, "run_times": {"this_property": ["r²SCAN single point (4 atoms, 5×5×5 k-mesh): 3 s on 4 vCPUs (Intel Xeon).", "r²SCAN relaxation, 2 runs (4 atoms, 4 steps): 5 s (8×8×8 k-mesh) and 9 s (15×15×15 k-mesh) on 4 vCPUs (Intel Xeon).", "r²SCAN DFPT electron–phonon coupling with its ground state, Boltzmann resistivity and Eliashberg equations, stopped early after an imaginary phonon, 2 runs (4 atoms, 3×3×3 q-mesh): 31 s (9×9×9 k-mesh) and 55 s (12×12×12 k-mesh) on 16 vCPUs (Intel Xeon).", "Together these used 24 vCPU-minutes."]}}